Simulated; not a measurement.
{"formula": "Ba2PtZrO6", "space_group": "Fm-3m", "property": "Seebeck coefficient against doping and temperature", "of": {"carriers": "electrons"}, "method": {"name": "Boltzmann equation at a constant relaxation time, on r²SCAN's bands with spin–orbit coupling", "program": "The DFT code and BoltzTraP2 26.3.1", "known_error": "In our only tests with gaps over 1 eV in r²SCAN, on three oxides and TiCoSb, whose gaps reach 2.2 eV, it fell short of all 14 measured coefficients, typically by a third."}, "notes": ["BoltzTraP2 interpolated the bands from 188 k-points that symmetry leaves distinct, and misses further points near the edges by about 1 meV.", "Each mass is that of one parabolic band with as many electrons and the same conductivity or Seebeck coefficient.", "While one sign of carrier conducts, the coefficient depends on how the relaxation time changes with energy, and not on its length. The second set of values has scattering in proportion to the density of states, which in doped crystals missed measurements by more, nearly always falling short, and sometimes had the wrong sign.", "The highest power factor is sought among the dopings of 10¹⁷ to 10²¹ per cm³ that give the coefficient the carriers' own sign, and leave the Fermi level within 0.5 eV of the gap.", "Doping only moves the Fermi level in the static crystal's bands, which is crude at 10²¹ per cm³. Phonon drag and polarons are left out, and whether the crystal can be so doped or so heated isn't calculated.", "The remaining notes are on the crystal's structure and ground state.", "In our tests on compounds of Rh, Ir, Pd, Pt or Au with oxygen or a halogen, the gap in r²SCAN was typically 30 to 50% narrower than HSE06's, which may itself be too wide.", "With spin–orbit coupling a gap in r²SCAN is usually too narrow, so it needn't be nearer the real one than the gap without."], "caution": "Some of these results are doubtful; see the notes after them.", "values": {"net_doping_per_cm3": [1e+18, 1e+19, 1e+20, 1e+21], "seebeck_coefficient_microvolt_per_K": {"300 K": [-631, -432, -235, -57], "600 K": [-691, -492, -294, -103], "900 K": [-727, -528, -330, -136]}, "seebeck_coefficient_with_scattering_by_density_of_states_microvolt_per_K": {"300 K": [-610, -412, -221, -49], "600 K": [-676, -478, -281, -88], "900 K": [-708, -510, -311, -114]}, "conductivity_over_relaxation_time_1e18_per_ohm_m_s": {"300 K": [0.06, 0.6, 6.0, 54], "600 K": [0.056, 0.56, 5.5, 50], "900 K": [0.051, 0.51, 5.1, 47]}, "undoped_seebeck_coefficient_microvolt_per_K": {"900 K": -870}, "undoped_seebeck_coefficient_with_scattering_by_density_of_states_microvolt_per_K": {"900 K": -1051}, "undoped_conductivity_over_relaxation_time_1e18_per_ohm_m_s": {"900 K": 0.0003}, "undoped_carriers_of_each_sign_per_cm3": {"900 K": 5200000000000000.0}, "fermi_level_above_the_conduction_band_bottom_eV": {"300 K": [-0.13, -0.07, 0.0, 0.12], "600 K": [-0.31, -0.19, -0.06, 0.11], "900 K": [-0.5, -0.32, -0.14, 0.09]}, "conductivity_mass_in_electron_masses": {"300 K": [0.47, 0.47, 0.47, 0.53], "600 K": [0.5, 0.5, 0.51, 0.56], "900 K": [0.55, 0.55, 0.55, 0.6]}, "seebeck_mass_in_electron_masses": {"300 K": [2.9, 2.9, 2.8, 1.9], "600 K": [2.3, 2.3, 2.3, 1.9], "900 K": [2.0, 2.0, 2.0, 1.8]}, "highest_power_factor_over_relaxation_time_1e10_W_per_m_K2_s": {"300 K": 37, "600 K": 67, "900 K": 92}, "doping_at_that_power_factor_per_cm3": {"300 K": 2e+20, "600 K": 4e+20, "900 K": 6e+20}, "seebeck_coefficient_at_that_power_factor_microvolt_per_K": {"300 K": -171, "600 K": -173, "900 K": -177}, "gap_of_these_bands_eV": 1.89}, "structure": {"cell": {"a": 8.211}, "sites": [["Ba", "8c", 0.25, 0.25, 0.25], ["Pt", "4a", 0, 0, 0], ["Zr", "4b", 0.5, 0.5, 0.5], ["O", "24e", 0.2464, 0, 0]], "relaxed_in": "r²SCAN", "starting_structure": "a calculated one from the Alexandria database"}, "ground_state": {"method": "r²SCAN", "program": "dft", "energy_above_hull_meV_per_atom": 0, "magnetic_order": "none"}, "notes_on_the_results": {"notes": ["The bands have a gap of 1.89 eV, against a gap of 2.01 eV without spin–orbit coupling.", "Within 0.3 eV of their bottom, the conduction bands have minima at Γ (one valley, shared by 2 bands).", "The undoped values hang on the gap, and the coefficient above all on the assumption that electrons and holes have the same relaxation time. At 900 K they hold only for a perfect crystal, since a real one's defects can outnumber so few carriers. At 900 K the coefficient can be tens of μV/K off, since the sums count no state over 18 kT from the Fermi level. At 300 and 600 K the gap is too wide for the sums to give them."]}, "run_times": {"this_property": ["r²SCAN+SOC single point with band energies, 2 runs (10 atoms, 4×4×4 k-mesh): 9 s (bands at 6 k-points) and 11 s (bands at 20 k-points) on 4 vCPUs (AMD EPYC).", "r²SCAN+SOC single point with band energies, 2 runs (10 atoms, 4×4×4 k-mesh): 9 s (bands at 90 k-points) and 12 s (bands at 108 k-points) on 16 vCPUs.", "BoltzTraP2, band interpolation and Boltzmann transport (10 atoms, 5 bands, 188 irreducible k-points): 9 s on 4 vCPUs (Intel Xeon).", "BoltzTraP2, band interpolation and search for valleys (10 atoms, 5 bands, 188 irreducible k-points): 10 s on 4 vCPUs (Intel Xeon).", "Together these used 8.2 vCPU-minutes."]}}